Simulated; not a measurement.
{"formula": "Eu(OH)F", "space_group": "C2/m", "property": "effective masses", "method": {"name": "r²SCAN without spin–orbit coupling or phonons, as the bare bands' conductivity masses, averaged over each edge's carriers at 300 K", "program": "The DFT code and BoltzTraP2 26.3.1", "known_error": "We have no test on magnets or on bands as narrow as its holes', whose masses depend strongly on the functional, and whose real carriers often hop as small polarons."}, "notes": ["A carrier's mass is the harmonic mean over directions.", "The distance to the next band is the least at one k-point, among the states within 0.1 eV of the edge.", "A density-of-states mass is that of one band with both spins which would hold as many carriers.", "Spin–orbit coupling on its heavy atoms can change the masses markedly.", "The moments are held in their order, which a real crystal may have lost at 300 K. Another order, even of nearly the same energy, can halve or double a heavy mass.", "Values are capped at 50 mₑ. A heavier mass is only rough, and the interpolation's noise can make it far too light.", "r²SCAN puts europium's filled 4f states too high, so the holes here may be theirs where a real crystal's aren't.", "Coordinates of k are in the reciprocal axes of the conventional cell.", "The remaining notes are on the crystal's structure and ground state.", "r²SCAN can make the volume of a compound of divalent Eu 5% too small.", "r²SCAN puts europium's filled 4f states too high, so the real gap may be much wider than r²SCAN's.", "r²SCAN can choose the wrong magnetic order, or give one to a crystal that really has none."], "caution": "Some of these results are doubtful; see the notes after them.", "structure": {"cell": {"a": 8.681, "b": 3.972, "c": 6.653, "beta": 104.7}, "sites": [["Eu", "4i", 0.189, 0, 0.2349], ["O", "4i", 0.3732, 0, 0.5949], ["H", "4i", 0.4874, 0, 0.6215], ["F", "4i", 0.1229, 0, 0.8539]], "relaxed_in": "r²SCAN", "starting_structure": "a calculated one from the Open Quantum Materials Database"}, "values": {"electron_mass_mₑ": 1.0, "electron_masses_by_direction_mₑ": {"at 2° from the normal to the bc plane": 1.0, "at 2° from c": 1.0, "along b": 1.1}, "electron_density_of_states_mass_mₑ": 0.85, "effective_density_of_conduction_states_at_300_K_per_cm3": 2e+19, "conduction_bottom_at": "Γ", "distance_to_the_next_conduction_band_of_its_spin_eV": 1.74, "distance_to_the_conduction_bottom_of_the_other_spin_eV": 0.02, "hole_mass_mₑ": "over 50", "hole_masses_by_direction_mₑ": {"along b": 47, "at 2° from a": "over 50", "at 2° from the normal to the ab plane": "over 50"}, "hole_density_of_states_mass_mₑ": 38, "effective_density_of_valence_states_at_300_K_per_cm3": 6e+21, "valence_top_at": "zone-boundary point k = (0.5, 0.5, −0.5)", "distance_to_the_next_valence_band_of_its_spin_eV": 0.0, "distance_to_the_valence_top_of_the_other_spin_eV": "over 3"}, "ground_state": {"method": "r²SCAN", "program": "dft", "energy_above_hull_meV_per_atom": 94, "magnetic_order": "ferromagnetic"}, "notes_on_the_results": {"notes": ["Holes, whose edge lies at the zone-boundary point k = (0.5, 0.5, −0.5): 47.4 mₑ along b, 110 at 2° from a and 220 at 2° from the normal to the ab plane, with a harmonic mean of 87. Their density-of-states mass, that of one band with both spins which would hold as many carriers as all their valleys do, is 38.4 mₑ. At the edge's own wavevector, the next band of its spin lies 0.04 eV lower. Among the states within 0.1 eV of the edge, that vertical distance falls to zero. The other spin's edge lies about 5.12 eV lower.", "The gap of these bands, 0.16 eV, is well under HSE06's, 1.84, so their edges may be other states than the real ones, or have other shapes.", "A check of the slopes at some points suggests that the interpolation makes the holes about 9% too heavy.", "The remaining notes are on the crystal's structure and ground state.", "Another structure of this formula, one from OQMD in space group P6_3mc, lies 18 meV per atom below the crystal.", "Going by its formulas, the lowest mixture of competing phases holds more trivalent Eu than the crystal does. r²SCAN binds that ion too weakly, and so puts the crystal too low against that mixture."]}, "run_times": {"this_property": ["r²SCAN single point with band energies, 6 runs (8 atoms, 480 k-points, spin-polarised): from 10 s (bands at 1 k-point) to 24 s (bands at 320 k-points) on 16 vCPUs (Intel Xeon), summing to 1.7 min.", "BoltzTraP2, band interpolation and Boltzmann transport (8 atoms, 16 bands, 513 irreducible k-points): 16 s on 4 vCPUs (Intel Xeon).", "Together these used 29 vCPU-minutes."]}}